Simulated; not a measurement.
{"step": "SiH3SiH2SiH2* → SiH2SiH2* + SiH3*", "face": "Mo₅Si₃(110)", "about": "Part of a network of reactions for the thermal atomic layer deposition of Mo5Si3 on itself. The slab was cut from the crystal at rev-vdW-DF2's lattice (a = 9.661, c = 4.905 Å), and is 6.8 Å thick, with its lowest 39% of atoms held and Si outermost. In rev-vdW-DF2 it had the lowest surface energy of 18 endings of 3 low-index faces that aren't polar, each in its smallest cell, at chemical potentials midway between those of the film's equilibria with its two neighbouring solids. In rev-vdW-DF2's tests of this slab with Cl, CO and an adatom, a finer k-mesh than the energies' moved an energy of adsorption by up to 0.01 eV (0.7%), a wider cell (where the site was the same) by 0.010 eV (0.5%), and more held layers by 0.11 eV (5.8%), where the percentages are of those energies' mean size.", "method": "Plane-wave PAW DFT in our DFT code. rev-vdW-DF2 made the structures and vibrations, from starts that learned potentials proposed, and r²SCAN+rVV10, optB88-vdW and RPBE are single points on those structures. optB88-vdW is close kin to rev-vdW-DF2, so their agreement shows little, and RPBE has no dispersion, so it binds large fragments too weakly. A star marks what is adsorbed. Each fragment is alone in its cell on a clean face, where a film that grows is crowded and rough. Energies are electronic, with no zero-point energy unless they say so. The slab is Mo30Si24, with its lowest 21 atoms held, in a cell of 1.01 nm² by 25 Å, with a dipole correction. Its k-mesh is 2×2 shifted for structures and 3×3 for energies, which are extrapolated from a Gaussian smearing of 0.2 eV. Each energy had a search for lower electronic states. rev-vdW-DF2's also tested for a magnet, and the other methods have spin only where it found one. Wavenumbers are with the slab held still, so by the reduced mass the stretch of a bond to one of its atoms is too low, by up to about half where that atom is much the lighter. Reactants and products are each at their lowest found, and apart, from runs that aren't among those timed here. Atoms count as bonded within 1.22 times the sum of their covalent radii plus 0.1 Å, and hollows of different stacking aren't told apart.", "search": "The learned potential PET-MAD began 18 scans and 40 guesses with the bonds half made, and refined the lowest, which it also tried at 24 other places. Another learned potential climbed from 32 copies of the lowest tops. DFT tried 2 of the lowest paths, and a lower one may exist. Moves between sites and conformers are taken to be faster than the step. One calculator jumped between all these structures, which is the likely cause of any warning on its trajectory's energy.", "known_errors": ["Against 15 barriers of small molecules on Ru, Rh, Ir and NiAl, derived from measurements (three are those of functionals that match molecular beams, one of them RPBE), the mean absolute error was 0.41 eV (46% of the mean size) in rev-vdW-DF2, 0.50 (55%) in r²SCAN+rVV10, 0.35 (39%) in optB88-vdW and 0.16 (18%) in RPBE. On average rev-vdW-DF2 put the 7 from the gas 0.56 eV (77%) too low, the 5 splittings on the surface 0.29 eV (31%) too low and the 3 recombinations 0.28 eV (22%) too high. In rev-vdW-DF2, 29 differences between them of over 0.2 eV (0.87 on average) were 58% off, and 86% had the right sign. So rev-vdW-DF2 missed our pass mark (0.2 eV and 25%, with differences under 50% off and 85% right in sign). RPBE met it. Trends between faces are barely tested. No measured case had a halogen, a precursor or a large ligand, or was on Mo or a silicide.", "A random 162 steps were searched again on PET-MAD alone, about three times as hard and from another seed. In rev-vdW-DF2 its top was over 0.1 eV lower (about 14% of a typical barrier) in 24, and that much higher in 11. Only 10 of the lower ones were converged saddles that lead to the products, and those were at most 0.5 eV lower.", "As a test of the program alone, VASP made r²SCAN+rVV10 single points on the same structures for 1099 steps of smaller fragments without spin. Its barriers differed from our DFT code's by a mean 0.004 eV (0.6% of their mean size), and by at most 0.03."], "outcome": "The top is a saddle that was converged on DFT's forces, with a negative curvature along its mode. DFT relaxations from its two sides gave the structures before and after it. Those could stop at 0.05 eV/Å, so either may be a shelf and no true minimum.", "top_above_the_reactants_eV": {"rev-vdW-DF2": 0.22, "r²SCAN+rVV10": 0.33, "optB88-vdW": 0.12, "RPBE": 0.3, "range": "0.21 eV, 87% of their mean size (0.21 eV without RPBE)"}, "reaction_energy_eV": {"rev-vdW-DF2": -1.04, "r²SCAN+rVV10": -1.02, "optB88-vdW": -1.2, "RPBE": -1.12, "range": "0.18 eV, 16% of their mean size (0.18 eV without RPBE)", "signs": "agree"}, "rates": {"about": "By transition-state theory, at kT/h over the highest in free energy of the top and the two sides, with no tunnelling, diffusion or count of equivalent paths. Where two fragments meet, a constant is per site, and is to be multiplied by both coverages. The adsorbate's atoms vibrate harmonically on a rigid slab, with imaginary modes and those under 50 cm⁻¹ raised to that, which understates the entropy of what is loosely bound.", "°C": [200, 300, 400], "forward": {"rev-vdW-DF2_zero_point_change_to_the_top_eV": 0.04, "rev-vdW-DF2_prefactor_over_the_top_at_300_°C_per_s": "2.8e+12", "log10_rate_constant_per_s": {"rev-vdW-DF2": [9.7, 10.2, 10.5], "r²SCAN+rVV10": [8.5, 9.2, 9.7], "optB88-vdW": [10.7, 11.0, 11.2], "RPBE": [8.9, 9.5, 9.9], "range": [2.2, 1.8, 1.5], "range_without_RPBE": [2.2, 1.8, 1.5]}}, "backward": {"rev-vdW-DF2_zero_point_change_to_the_top_eV": -0.02, "rev-vdW-DF2_prefactor_over_the_top_at_300_°C_per_s": "8.4e+11", "log10_rate_constant_per_s": {"rev-vdW-DF2": [-1.3, 1.0, 2.6], "r²SCAN+rVV10": [-2.2, 0.3, 2.0], "optB88-vdW": [-1.9, 0.5, 2.2], "RPBE": [-2.9, -0.3, 1.5], "range": [1.6, 1.3, 1.1], "range_without_RPBE": [0.9, 0.7, 0.6]}}}, "in_rev-vdW-DF2": {"apart": {"SiH3SiH2SiH2*": "Si to 1 Mo and 1 Si; Si to 2 Mo and 1 Si (×2); H to 1 Mo (×3)", "SiH2SiH2*": "Si to 1 Mo and 1 Si; Si to 2 Mo", "SiH3*": "Si to 2 Mo; H to 1 Mo"}, "along_the_path": {"before": {"eV_against_the_top_on_the_structures_mesh": -0.06, "parting_Si4–Si7_Å": 2.81, "bonded": "Si to 2 Mo and 1 Si (×2); H to 1 Mo (×2); Si to 1 Mo and 1 Si"}, "top": {"eV_against_the_top_on_the_structures_mesh": 0.0, "parting_Si4–Si7_Å": 3.01, "bonded": "Si to 2 Mo; H to 1 Mo (×2); Si to 1 Mo and 1 Si; Si to 2 Mo and 1 Si"}, "after": {"eV_against_the_top_on_the_structures_mesh": -0.46, "parting_Si4–Si7_Å": 3.51, "bonded": "Si to 2 Mo (×2); H to 1 Mo (×2); Si to 1 Si"}}, "at_the_top": {"bonds_to_the_slab_Å": {"Si1–Mo(s)": [2.46, 2.71], "H2–Mo(s)": [1.87], "Si4–Si(s)": [2.55], "Si4–Mo(s)": [3.13], "Si7–Mo(s)": [2.49, 2.78], "Si7–Si(s)": [2.81], "H9–Mo(s)": [1.88]}, "own_bonds_Å": {"Si1–H2": 1.62, "Si1–H3": 1.51, "Si1–Si4": 2.36, "Si4–H5": 1.5, "Si4–H6": 1.5, "Si7–H8": 1.51, "Si7–H9": 1.63, "Si7–H10": 1.5}, "bader_charge_e": -0.4, "bader_charges_e": {"Si1": 1.04, "Si4": 1.26, "Si7": 1.59}, "work_function_eV": {"clean": 4.92, "with_it": 4.72}, "d_band_centre_of_the_bonded_atoms_when_clean_eV": -0.32, "largest_move_of_a_slab_atom_Å": 0.28, "wavenumbers_cm-1": "46i 128 178 190 199 208 292 309 360 395 415 423 491 540 574 604 618 666 674 841 955 1295 1321 1475 1506 2027 2058 2072 2086 2114", "structure_Å": "Si1 0.00 0.00 1.21; H2 -1.20 -1.07 1.01; H3 -0.52 0.65 2.46; Si4 1.79 -1.52 1.49; H5 2.82 -0.87 2.36; H6 1.29 -2.77 2.16; Si7 3.84 -3.71 1.27; H8 4.93 -4.73 1.51; H9 2.56 -4.68 0.99; H10 3.44 -3.31 2.66; Mo(s) 0.33 1.07 -0.98; Mo(s) -1.52 -0.95 -0.83; Si(s) 1.20 -1.59 -0.99; Mo(s) 3.85 -2.24 -0.74; Si(s) 4.86 -4.99 -1.02; Mo(s) 2.13 -4.38 -0.81"}}, "run_times": ["a search for a fragment's poses with the learned potential PET-MAD (64 atoms): 575 s on 16 vCPUs (AMD EPYC).", "a search for a step's saddles with the learned potential PET-MAD (64 atoms): 708 s on 16 vCPUs (Intel Xeon).", "rev-vdW-DF2 search for a saddle and its ends in our DFT code, with the learned potential PET-MAD choosing the steps (64 atoms): 450 s on 16 vCPUs (AMD EPYC).", "rev-vdW-DF2 relaxation of a slab in our DFT code (54 atoms): 20 s on 16 vCPUs (AMD EPYC).", "rev-vdW-DF2 single point on a slab in our DFT code, with a search for lower electronic states, 3 runs (54 to 64 atoms): 17 to 263 s each on 16 vCPUs (AMD EPYC, Intel Xeon).", "r²SCAN+rVV10 single point on a slab in our DFT code, with a search for lower electronic states, 2 runs (54 to 64 atoms): 51 to 102 s each on 16 vCPUs (AMD EPYC).", "optB88-vdW single point on a slab in our DFT code, with a search for lower electronic states, 2 runs (54 to 64 atoms): 41 to 55 s each on 16 vCPUs (Intel Xeon).", "RPBE single point on a slab in our DFT code, with a search for lower electronic states, 2 runs (54 to 64 atoms): 40 to 41 s each on 16 vCPUs (Intel Xeon).", "searches for saddles and their ends with a learned potential, and not DFT (64 atoms): 17 s on one shared H100.", "rev-vdW-DF2 force constants of an adsorbate by finite differences in our DFT code, 2 runs (64 atoms): 253 to 321 s each on 16 vCPUs (AMD EPYC)."]}